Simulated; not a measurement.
{"material": "AlN with Sr on 8.33% of the cation sites and Hf on 8.33% of the cation sites, stress-free", "series": ["AlN with 4 X on cation sites and 4 Hf on cation sites, in a cell of 48 formula units, stress-free: the element X changes", "AlN with 4 Sr on cation sites and 4 X on cation sites, in a cell of 48 formula units, stress-free: the element X changes", "AlN with n Sr on cation sites and n Hf on cation sites, in a cell of 48 formula units, stress-free: the number n changes"], "method": "Plane-wave PAW DFT in our DFT code, with static nuclei, in a neutral periodic cell of 48 formula units, Al40Sr4Hf4N48. Structures were searched with the learned potential PET-MAD, which also proposed the steps, and relaxed on r²SCAN+rVV10's forces at the k-point (¼, ¼, ¼). Values in r²SCAN, PBEsol and LDA are each relaxed again in that functional, on its own lattice, and HSE06's are single points on the r²SCAN+rVV10 structures. Energies, gaps and charges are taken on four k-points that include Γ, after a search for lower electronic states, which also tries spin in the main method, and in the others if the gap is narrow. A gap is between the last filled and the first empty level there, a defect's included. The smooth cutoff is centred at 570 eV, or 510 eV in HSE06. The cell's size and c/a are free, and it keeps its hexagonal shape. The cations are in one fixed quasi-random arrangement. Coordinations are Hoppe's effective ones, with their weighted bond lengths. The dopants' and vacancies' sites aren't searched again in the reversed state, so it can differ in energy. Uniform reversal is a climbing elastic band on which the columns of atoms along c are held in step. The atoms are otherwise free. A barrier is its top over the starting state. That top wasn't tested for a second unstable direction, so a lower way may lie beside it. The polarisation is half the charge that a reversal moves along c, by Berry phases. Those phases, and the images' and the reversed state's energies, are at (¼, ¼, ¼). The steepest slope is the field along c at which the band's own path would run downhill throughout. Nothing is relaxed in a field, so it only estimates the intrinsic coercive field. Real films switch by nuclei and moving walls, at lower fields. The free path holds no atoms, and its barrier depends on the cell's size. It was searched with PET-MAD, on which its way between the saddles rests. The other methods have only the saddle that is highest in the main one.", "known_errors": ["The checks against measurements give mean differences, for r²SCAN+rVV10 unless another method is named. Our marks were set beforehand. A value's is in brackets, and changes between compositions or stresses have to be within 50% of their size, with 80% going the right way.", "The polarisation, against the remanent one of AlScN, AlBN, AlYN, AlGdN, GaScN and ZnMgO films: 7% off on 15 values (mark 10%); the changes are 37% off; 6 of 6 go the right way. This met our marks.", "The steepest slope of a uniform reversal's energy against its polarisation, in stress-free cells, against alloy films' coercive fields: 4.0 times as large on 9 values (mark 50%). This missed our marks. In clamped AlScN it's 6 times. Films switch by nuclei and moving walls.", "That slope's relative changes, against those of coercive fields: the changes are 39% off; 12 of 14 go the right way. This met our marks.", "Barriers have no measured values. Other dopants weren't checked, nor the effects of vacancies.", "VASP's r²SCAN+rVV10 differs by 1% on 6 barriers (of 228 meV per formula unit on average).", "In undoped crystals, on 24 barriers (of 409 meV per formula unit on average), the differences from the RPA are 3% for r²SCAN+rVV10, 4% for r²SCAN, 8% for PBEsol, 4% for LDA and 2% for HSE06.", "The free path is searched twice, the second time harder, and the lower sound one is kept. ", "Our DFT code warns that the Berry phases' mesh is coarse, but 2×2×4 k-points changed 7 polarisations by 0.2% at most.", "Another quasi-random arrangement of the dopants changed 12 uniform barriers by 4% on average, and 19 meV per formula unit at most."], "starting_state": {"r²SCAN+rVV10": {"a_A": 3.215, "c_A": 5.089, "c_over_a": 1.583, "mean_u": 0.3851, "least_and_most_buckling_of_a_column_A": [0.22, 0.72], "volume_per_cation_site_A3": 22.78, "by_element": {"Al": {"coordination": 3.9, "bond_A": 1.905, "bader_charge_e": 2.49}, "Sr": {"coordination": 4.1, "bond_A": 2.373, "bader_charge_e": 1.42}, "Hf": {"coordination": 4.1, "bond_A": 2.058, "bader_charge_e": 2.34}, "N": {"coordination": 3.7, "bond_A": 1.919, "bader_charge_e": -2.39}}}, "gap_eV": {"r²SCAN+rVV10": 2.74, "HSE06": 3.54}}, "uniform_reversal": {"by the layered hexagonal structure": {"motion": "Each buckled layer flattens, and buckles the other way.", "barrier_meV_per_formula_unit": {"r²SCAN+rVV10": 262.5, "r²SCAN": 271.0, "PBEsol": 216.9, "LDA": 217.2, "HSE06": 256.1}, "polarisation_uC_per_cm2": {"r²SCAN+rVV10": 123.4, "r²SCAN": 123.2, "PBEsol": 122.4, "LDA": 124.3}, "steepest_slope_as_a_field_there_and_back_MV_per_cm": {"r²SCAN+rVV10": [34.8, 28.4], "r²SCAN": [35.2, 28.8], "PBEsol": [30.2, 23.7], "LDA": [31.1, 25.1]}, "reversed_state's_energy_meV_per_formula_unit": {"r²SCAN+rVV10": 25.5, "r²SCAN": 25.3, "PBEsol": 23.5, "LDA": 24.4}, "r²SCAN+rVV10": {"anions'_mean_travel_against_the_cations_A": 1.172, "effective_charge_of_an_anion_over_that_travel_e": -2.99, "images": {"charge_switched_uC_per_cm2": [0.0, 6.0, 14.1, 29.7, 53.0, 84.9, 124.3, 161.2, 192.1, 215.7, 232.6, 241.3, 246.8], "energy_meV_per_formula_unit": [0.0, 18.0, 59.9, 120.0, 188.4, 242.6, 262.5, 245.1, 196.4, 133.6, 76.8, 41.5, 25.5], "largest_force_left_eV_per_A": 0.08}}, "top": {"r²SCAN+rVV10": {"a_A": 3.404, "c_A": 4.343, "c_over_a": 1.276, "mean_u": 0.5007, "least_and_most_buckling_of_a_column_A": [-0.01, 0.01], "volume_per_cation_site_A3": 21.79, "by_element": {"Al": {"coordination": 4.2, "bond_A": 1.952, "bader_charge_e": 2.51}, "Sr": {"coordination": 5.0, "bond_A": 2.347, "bader_charge_e": 1.38}, "Hf": {"coordination": 4.8, "bond_A": 2.1, "bader_charge_e": 2.37}, "N": {"coordination": 4.0, "bond_A": 1.969, "bader_charge_e": -2.4}}}, "gap_eV": {"r²SCAN+rVV10": 2.6, "HSE06": 3.35}}}}, "lowest_free_path_found": {"search": "PET-MAD relaxed 10 paths, towards 1 reversed state. The one that was kept, by its r²SCAN+rVV10 top, began as the route by the layered hexagonal structure, taken by single columns. It has 18 high summits in PET-MAD, of which r²SCAN+rVV10 refined 1.", "barrier_meV_per_formula_unit": {"r²SCAN+rVV10": 75.4, "r²SCAN": 71.5, "PBEsol": 75.5, "LDA": 78.4, "HSE06": 71.8}, "r²SCAN+rVV10": {"barrier_eV_per_cell": 3.62, "barrier_over_the_lowest_uniform_one": 0.29, "columns_at_the_top": {"under a fifth of the way": 12, "on their way": 1, "over four fifths of the way": 11}}, "top": {"r²SCAN+rVV10": {"a_A": 3.218, "c_A": 5.183, "c_over_a": 1.611, "mean_u": 0.4879, "least_and_most_buckling_of_a_column_A": [-0.76, 0.79], "volume_per_cation_site_A3": 23.23, "by_element": {"Al": {"coordination": 3.8, "bond_A": 1.897, "bader_charge_e": 2.49}, "Sr": {"coordination": 4.3, "bond_A": 2.407, "bader_charge_e": 1.41}, "Hf": {"coordination": 4.2, "bond_A": 2.069, "bader_charge_e": 2.35}, "N": {"coordination": 3.6, "bond_A": 1.911, "bader_charge_e": -2.39}}}, "gap_eV": {"r²SCAN+rVV10": 2.65, "HSE06": 3.44}}}, "changes": {"from": "AlN, stress-free", "the barrier to uniform reversal by the layered hexagonal structure, in meV per formula unit": {"r²SCAN+rVV10": 36.3, "r²SCAN": 36.2, "PBEsol": 22.4, "LDA": 23.1, "HSE06": 32.5, "methods_agree_on_the_sign": "yes"}, "the barrier on the lowest free path found, in meV per formula unit": {"r²SCAN+rVV10": -19.6, "r²SCAN": -19.9, "PBEsol": -17.0, "LDA": -17.6, "HSE06": -20.2, "methods_agree_on_the_sign": "yes"}, "the polarisation that reverses by the layered hexagonal structure, in μC/cm²": {"r²SCAN+rVV10": -11.6, "r²SCAN": -11.5, "PBEsol": -11.4, "LDA": -11.7, "methods_agree_on_the_sign": "yes"}}, "r²SCAN+rVV10_structure_at_the_top_by_the_layered_hexagonal_structure": {"cell_A": [[10.213, 0.0, 0.0], [0.0, 11.793, 0.0], [0.0, 0.0, 8.685]], "fractional_positions": {"Al": "0.0038 0.0123 0.9736; 0.1612 0.2481 0.9731; 0.9985 0.1679 0.2243; 0.1622 0.4114 0.2100; 0.9996 0.0050 0.4685; 0.1598 0.2546 0.4696; 0.9979 0.1702 0.7178; 0.1578 0.4077 0.7313; 0.0032 0.4996 0.9621; 0.0820 0.7949 0.9657; 0.9970 0.6658 0.2167; 0.1628 0.9269 0.2146; 0.9985 0.5019 0.4801; 0.1476 0.7558 0.4701; 0.9876 0.6656 0.7237; 0.1554 0.9298 0.7256; 0.3324 0.9975 0.9713; 0.5050 0.2420 0.9844; 0.3295 0.1725 0.2083; 0.5018 0.4083 0.2177; 0.5034 0.2457 0.4575; 0.3295 0.1649 0.7362; 0.3391 0.4848 0.9665; 0.5083 0.7484 0.9531; 0.5019 0.9215 0.2231; 0.5041 0.7532 0.4913; 0.5094 0.9197 0.7200; 0.8323 0.2518 0.9592; 0.6718 0.1622 0.2275; 0.6764 0.9950 0.4725; 0.8332 0.2482 0.4809; 0.6695 0.1568 0.7144; 0.8411 0.4190 0.7221; 0.6699 0.5019 0.9616; 0.8333 0.7426 0.9615; 0.8476 0.9152 0.2418; 0.6734 0.5008 0.4822; 0.8372 0.7493 0.4789; 0.6747 0.6709 0.7174; 0.8493 0.9138 0.7012", "Sr": "0.3346 0.0109 0.4726; 0.5152 0.3966 0.7239; 0.3079 0.6827 0.7439; 0.6906 0.9879 0.9723", "Hf": "0.3224 0.6709 0.2026; 0.3261 0.4910 0.4757; 0.8379 0.4137 0.2197; 0.6641 0.6719 0.2255", "N": "0.9985 0.0093 0.2265; 0.1579 0.2501 0.2117; 0.9997 0.1702 0.4726; 0.1457 0.4123 0.4677; 0.9970 0.0121 0.7160; 0.1604 0.2472 0.7305; 0.9920 0.1710 0.9698; 0.1625 0.4146 0.9744; 0.0094 0.5054 0.2195; 0.1450 0.7612 0.1930; 0.9977 0.6622 0.4702; 0.1413 0.9081 0.4619; 0.0024 0.5000 0.7227; 0.1106 0.7786 0.7436; 0.9834 0.6557 0.9704; 0.1614 0.9373 0.9798; 0.3353 0.0048 0.2011; 0.5038 0.2413 0.2223; 0.3283 0.2086 0.4663; 0.5174 0.4147 0.4491; 0.3263 0.9981 0.7461; 0.5012 0.2048 0.7196; 0.3309 0.1738 0.9779; 0.5054 0.4093 0.9955; 0.3268 0.4860 0.2231; 0.4955 0.7611 0.2289; 0.3186 0.6731 0.4616; 0.5249 0.9066 0.4748; 0.3124 0.4827 0.7207; 0.5239 0.7575 0.7174; 0.3812 0.6376 0.9883; 0.4833 0.9029 0.9691; 0.6773 0.9958 0.2430; 0.8359 0.2431 0.2276; 0.6719 0.1669 0.4659; 0.8356 0.4185 0.4753; 0.6851 0.9961 0.6985; 0.8321 0.2542 0.7147; 0.6731 0.1850 0.9762; 0.8393 0.4159 0.9675; 0.6636 0.4980 0.2149; 0.8407 0.7521 0.2313; 0.6681 0.6625 0.4730; 0.8449 0.9125 0.4702; 0.6979 0.5154 0.7282; 0.8312 0.7506 0.7096; 0.6722 0.6701 0.9694; 0.8951 0.8863 0.9730"}}, "run_times": ["one route's r²SCAN+rVV10 relaxations and elastic bands in our DFT code, with starts and steps from PET-MAD (96 atoms): 1,211 s on 8 vCPUs (AMD EPYC 9755).", "a search for paths with PET-MAD, and its r²SCAN+rVV10 saddles in our DFT code, 2 runs (96 atoms): 2,550 to 7,254 s each on 16 vCPUs (AMD EPYC 9755).", "r²SCAN+rVV10 single points in our DFT code, with a search for lower electronic states and Bader charges (96 atoms): 678 s on 8 vCPUs (AMD EPYC 9755).", "the phases, bands and saddle relaxed again in r²SCAN, in our DFT code, with steps from PET-MAD (96 atoms): 406 s on 8 vCPUs (AMD EPYC 9755).", "r²SCAN single points in our DFT code, with a search for lower electronic states (96 atoms): 363 s on 8 vCPUs (AMD EPYC 9755).", "the phases, bands and saddle relaxed again in PBEsol, in our DFT code, with steps from PET-MAD (96 atoms): 461 s on 8 vCPUs (AMD EPYC 9755).", "PBEsol single points in our DFT code, with a search for lower electronic states (96 atoms): 102 s on 8 vCPUs (AMD EPYC 9755).", "the phases, bands and saddle relaxed again in LDA, in our DFT code, with steps from PET-MAD (96 atoms): 363 s on 8 vCPUs (AMD EPYC 9755).", "LDA single points in our DFT code, with a search for lower electronic states (96 atoms): 74 s on 8 vCPUs (AMD EPYC 9755).", "HSE06 single points in our DFT code, with a search for lower electronic states (96 atoms): 37 s on one H100.", "r²SCAN+rVV10 single points in our DFT code, with a search for lower electronic states and Berry phases (96 atoms): 500 s on 8 vCPUs (AMD EPYC 9755).", "r²SCAN single points in our DFT code, with a search for lower electronic states and Berry phases (96 atoms): 491 s on 8 vCPUs (AMD EPYC 9755).", "PBEsol single points in our DFT code, with a search for lower electronic states and Berry phases (96 atoms): 108 s on 8 vCPUs (AMD EPYC 9755).", "LDA single points in our DFT code, with a search for lower electronic states and Berry phases (96 atoms): 123 s on 8 vCPUs (AMD EPYC 9755)."]}